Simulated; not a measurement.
{"formula": "Mg5Al7O16", "space_group": "P2/m", "property": "band gap", "method": {"name": "HSE06, without phonons or spin–orbit coupling", "program": "dft"}, "notes": ["HSE06 exaggerates a metal's splitting of the spins, and can make a half-metal of one that really has no such gap, or no moments.", "The calculation keeps the crystal's symmetry, so it could miss a gap that needs orbitals or charges to order, or atoms to pair.", "The remaining notes are on the crystal's structure and ground state.", "Without a U, r²SCAN can turn an insulating oxide or halide with moments into a metal.", "r²SCAN can give a metal moments that are too large, or that the real one lacks, and can choose the wrong order."], "caution": "Some of these results are doubtful; see the notes after them.", "structure": {"cell": {"a": 5.747, "b": 5.74, "c": 8.161, "beta": 90.94}, "sites": [["Mg", "1a", 0, 0, 0], ["Mg", "2m", 0.2465, 0, 0.3772], ["Mg", "2n", 0.2482, 0.5, 0.1261], ["Al", "1d", 0.5, 0, 0], ["Al", "1f", 0, 0.5, 0.5], ["Al", "1h", 0.5, 0.5, 0.5], ["Al", "4o", 0.257, 0.2504, 0.7473], ["O", "2m", 0.0419, 0, 0.7507], ["O", "2m", 0.4819, 0, 0.7629], ["O", "2n", 0.0305, 0.5, 0.7357], ["O", "2n", 0.4777, 0.5, 0.7313], ["O", "4o", 0.2504, 0.2789, 0.5126], ["O", "4o", 0.2672, 0.2332, 0.9795]], "relaxed_in": "r²SCAN", "starting_structure": "a calculated one from the Materials Project"}, "values": {"band_gap_eV": 0.0, "gap_of_one_spin_eV": 7.15, "sizes_of_the_largest_moments_within_atomic_spheres_μB": {"O": 0.14}}, "ground_state": {"method": "r²SCAN", "program": "dft", "energy_above_hull_meV_per_atom": 56, "band_gap_eV": 0.0, "magnetic_order": "ferromagnetic", "kind_of_order_is_decided_in_this_method": false}, "notes_on_the_results": {"notes": ["The bands touch, cross or nearly do, so any gap is under 0.05 eV.", "The band edges aren't followed once the gap has closed, so how far the bands overlap or have crossed is unknown.", "It is a half-metal in HSE06: the majority spin has a gap of 7.15 eV, with the Fermi level about 0.5 eV above the gap's lower edge.", "In r²SCAN it is a half-metal too.", "The remaining notes are on the crystal's structure and ground state.", "The ground state's Fermi level lies about 0.2 eV below a gap of about 5.8 eV, with 1 hole between them for every 28 atoms. A functional without exact exchange, or a high symmetry, can spread out a carrier that the real crystal traps."], "on_the_method": {"known_error": "In our tests HSE06 and r²SCAN disagreed on which magnets are half-metals, as on Co₂MnSi and Co₂FeSi, and we have no test of one spin's gap against measurement."}}, "run_times": {"this_property": ["HSE06 single point with band energies (28 atoms, 75 k-points, bands at 9 k-points, spin-polarised): 9.8 min on 16 vCPUs (AMD EPYC)."]}}